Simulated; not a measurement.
{"formula": "CrF3", "space_group": "R-3c", "property": "relaxed structure and ground state", "method": {"name": "r²SCAN", "program": "ABINIT 10.8.3", "in_general": "The crystal is relaxed with density functional theory in ABINIT, a plane-wave PAW code, using r²SCAN, a meta-GGA functional, with spin. DFT starts from a learned potential's guess (PET-MAD or PET-OMat) where that lies near the starting structure, and from the starting structure too where the guess goes far. A few collinear magnetic orders are tried wherever a moment survives, and the relaxation keeps the starting symmetry unless such an order lowers it. All this is at 0 K, for perfectly ordered crystals, without zero-point energy, spin–orbit coupling, a Hubbard U or long-range dispersion forces. ABINIT's PAW files are the JTH set, which was made with PBE.", "caveats": ["With this program's PAW files, the formation energies of some oxides, nitrides and fluorides lay 0.04 to 0.07 eV per atom from another program's in tests."]}, "values": {"volume_Å3_per_atom": 11.58, "density_g_per_cm3": 3.91, "formation_energy_eV_per_atom": -3.108, "band_gap_eV": 3.01, "least_direct_gap_eV": 3.01, "magnetic_order": "antiferromagnetic", "net_spin_moment_μB_per_formula_unit": 0.0, "largest_atomic_spin_moment_μB": 2.37}, "structure": {"cell": {"a": 4.913, "c": 13.293}, "sites": [["Cr", "6b", 0, 0, 0], ["F", "18e", 0.3702, 0, 0.25]], "relaxed_in": "r²SCAN", "starting_structure": "a measured one from the Crystallography Open Database", "before_relaxation": {"space_group": "R-3c", "cell": {"a": 4.986, "c": 13.214}, "sites": [["Cr", "6b", 0, 0, 0], ["F", "18e", 0.3847, 0, 0.25]]}}, "measured": ["Measured at an unlisted temperature: a = 4.986 Å and c = 13.214 Å (Acta Crystallographica B, 2004; COD 2102652). The relaxed volume is 2.3% smaller. In the measured cell, the relaxed fractional coordinates put every atom within 0.08 Å of its measured place."], "notes_on_the_results": {"notes": ["Relaxed CrF₃: space group R-3c, 8 atoms in the primitive cell, 11.58 Å³ per atom, 3.91 g/cm³", "Neighbours: Cr has 6 F at 1.91 Å [CrF₆ octahedron]. F has 2 Cr at 1.91 Å (141° apart). The shortest Cr–Cr distance is 3.60 Å.", "Formation energy: −3.108 eV per atom, from antiferromagnetic bcc Cr (space group Im-3m) and F₂ molecules.", "Magnetism: antiferromagnetic, with no net moment. Spins are opposed in all of the Cr–Cr pairs at 3.60 Å and in none at 4.91 Å. The spins form alternating (001) layers, 2.2 Å apart. The pairs that F bridges at over 140° are Cr–F–Cr at 3.60 Å (141°), all opposed. The moments within atomic spheres, whose radii are about 0.4 of each atom's shortest bond and so grow with it, are Cr ±2.37 μB.", "This is the lowest state found from seven collinear starts. On the structure relaxed from parallel spins, rougher runs with fewer k-points give the states these energies in meV per Cr, by the share of Cr–Cr pairs that are opposed: this order (all at 3.59 Å and none at 4.89 Å), −11.5; 2/3 at 3.59 Å and 2/3 at 4.89 Å, −5.9; half at 3.59 Å and none at 4.89 Å, −5.7; half at 3.59 Å and 2/3 at 4.89 Å, −5.0; parallel, 0. With each relaxed and with the full k-points, this state lies 12.9 meV per Cr below parallel spins. In the rougher runs, another order has nearly this one's energy, and a gap in r²SCAN that is about 0.4 eV narrower. The list leaves out further states, from −1.8 up.", "Band gap (r²SCAN): 3.01 eV, direct, at the zone-boundary point k = (0, 0.5, 1). The valence bands are as high at a point near k = (0.15, 0.3, 1.19), to within 0.01 eV. Here k is in the reciprocal axes of the conventional cell."]}, "run_times": {"this_calculation": ["The learned potential PET-OMat, first guess at the structure, which DFT may not use (8 atoms): 12 s on 4 vCPUs (Intel Xeon).", "ABINIT, r²SCAN single point, 10 runs: from 67 s (8 atoms, 4×4×4 k-mesh, light settings) to 6.7 min (16 atoms, 32 k-points, spin-polarised, light settings) on 16 vCPUs, summing to 33 min.", "The learned potential PET-OMat, finite-difference Hessian to precondition DFT's relaxation, 2 runs (8 atoms): 10 to 12 s each on 4 vCPUs (AMD EPYC).", "ABINIT, r²SCAN relaxation, 2 runs (8 atoms, 4×4×4 k-mesh, spin-polarised): 5.7 min (3 steps) and 9.6 min (5 steps) on 16 vCPUs (AMD EPYC).", "ABINIT, r²SCAN single point with band energies (8 atoms, 6×6×6 k-mesh, bands at 213 k-points, spin-polarised): 6.2 min on 16 vCPUs (AMD EPYC).", "Together these used 15 vCPU-hours."]}}